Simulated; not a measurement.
{"formula": "Sr20Ta8O39", "space_group": "P1", "property": "band gap", "method": {"name": "HSE06, without phonons or spin–orbit coupling", "program": "dft", "known_error": "In our tests HSE06 closed several narrow gaps, of up to 0.3 eV, and an optical one of 0.75 eV. A zero can also be false where the real crystal has a lower symmetry."}, "notes": ["The calculation keeps the crystal's symmetry, so it could miss a gap that needs orbitals or charges to order, or atoms to pair."], "caution": "The crystal's structure or ground state is in some doubt; see the notes after the results.", "values": {"band_gap_eV": 0.0, "band_gap_with_spin_orbit_eV": null}, "structure": {"cell": {"a": 5.878, "b": 5.923, "c": 33.305, "alpha": 93.41, "beta": 90.06, "gamma": 119.64}, "sites": [["Sr", "1a", 0, 0, 0], ["Sr", "1a", 0.0044, 0.0313, 0.1104], ["Sr", "1a", 0.0333, 0.1051, 0.3121], ["Sr", "1a", 0.1372, 0.3041, 0.527], ["Sr", "1a", 0.1428, 0.2732, 0.4221], ["Sr", "1a", 0.2206, 0.4686, 0.7669], ["Sr", "1a", 0.2582, 0.4999, 0.8719], ["Sr", "1a", 0.3133, 0.6629, 0.9814], ["Sr", "1a", 0.3493, 0.7271, 0.1847], ["Sr", "1a", 0.3857, 0.7682, 0.2945], ["Sr", "1a", 0.4549, 0.9382, 0.4044], ["Sr", "1a", 0.4803, 0.9773, 0.6011], ["Sr", "1a", 0.5678, 0.157, 0.8151], ["Sr", "1a", 0.5737, 0.1288, 0.71], ["Sr", "1a", 0.6547, 0.3454, 0.051], ["Sr", "1a", 0.6944, 0.4194, 0.243], ["Sr", "1a", 0.7959, 0.6164, 0.479], ["Sr", "1a", 0.8308, 0.644, 0.5841], ["Sr", "1a", 0.8901, 0.795, 0.6929], ["Sr", "1a", 0.9047, 0.8348, 0.8898], ["Ta", "1a", 0.0233, 0.0715, 0.2144], ["Ta", "1a", 0.2627, 0.3865, 0.647], ["Ta", "1a", 0.3296, 0.6892, 0.0796], ["Ta", "1a", 0.4702, 0.961, 0.5029], ["Ta", "1a", 0.6789, 0.3774, 0.147], ["Ta", "1a", 0.6871, 0.2491, 0.935], ["Ta", "1a", 0.823, 0.524, 0.359], ["Ta", "1a", 0.8972, 0.812, 0.7912], ["O", "1a", 0.01, 0.5748, 0.115], ["O", "1a", 0.0207, 0.2508, 0.9346], ["O", "1a", 0.0437, 0.9005, 0.3749], ["O", "1a", 0.0642, 0.3124, 0.6935], ["O", "1a", 0.1028, 0.3768, 0.043], ["O", "1a", 0.1095, 0.0098, 0.6314], ["O", "1a", 0.1294, 0.1284, 0.826], ["O", "1a", 0.1352, 0.8789, 0.249], ["O", "1a", 0.1387, 0.4612, 0.6005], ["O", "1a", 0.1541, 0.5209, 0.3591], ["O", "1a", 0.1625, 0.7542, 0.5353], ["O", "1a", 0.196, 0.8837, 0.7543], ["O", "1a", 0.2123, 0.8924, 0.0501], ["O", "1a", 0.2412, 0.0275, 0.4671], ["O", "1a", 0.2393, 0.3937, 0.2491], ["O", "1a", 0.3481, 0.1808, 0.1797], ["O", "1a", 0.385, 0.6438, 0.4681], ["O", "1a", 0.4611, 0.4881, 0.1127], ["O", "1a", 0.48, 0.1662, 0.9809], ["O", "1a", 0.4862, 0.7629, 0.6627], ["O", "1a", 0.5306, 0.8722, 0.9192], ["O", "1a", 0.5511, 0.2785, 0.5385], ["O", "1a", 0.5527, 0.0277, 0.1145], ["O", "1a", 0.5784, 0.3349, 0.8882], ["O", "1a", 0.5969, 0.386, 0.647], ["O", "1a", 0.6021, 0.7459, 0.8269], ["O", "1a", 0.6255, 0.7714, 0.043], ["O", "1a", 0.6282, 0.4403, 0.4058], ["O", "1a", 0.6605, 0.4952, 0.7554], ["O", "1a", 0.663, 0.1499, 0.341], ["O", "1a", 0.6979, 0.8894, 0.5397], ["O", "1a", 0.703, 0.6087, 0.3128], ["O", "1a", 0.7193, 0.9948, 0.2478], ["O", "1a", 0.7794, 0.1696, 0.4689], ["O", "1a", 0.7966, 0.02, 0.7588], ["O", "1a", 0.8069, 0.7265, 0.1803], ["O", "1a", 0.8987, 0.2693, 0.1801], ["O", "1a", 0.9008, 0.6223, 0.9535], ["O", "1a", 0.9975, 0.6022, 0.8251]], "relaxed_in": "r²SCAN", "starting_structure": "a calculated one from the Alexandria database"}, "ground_state": {"method": "r²SCAN", "program": "dft", "energy_above_hull_meV_per_atom": 27, "band_gap_eV": 0.0, "band_gap_with_spin_orbit_eV": 0.0, "magnetic_order": "none", "kind_of_order_is_decided_in_this_method": false}, "notes_on_the_results": {"notes": ["HSE06 with spin–orbit coupling wasn't run, since it would probably need more memory than a run is given here.", "The remaining notes are on the crystal's structure and ground state.", "The magnetic order is undecided, since the lowest states are too close to rank with confidence.", "The ground state's Fermi level lies about 0.6 eV above a gap of about 3.6 eV, with 2 electrons between them for every 67 atoms."]}, "run_times": {"this_property": ["HSE06 single point with band energies (67 atoms, 9 k-points, bands at 7 k-points): 2.3 min on 32 vCPUs (AMD EPYC).", "HSE06 single point (67 atoms, 9 k-points): 69 s on 32 vCPUs (AMD EPYC).", "Together these used 1.8 vCPU-hours."]}}